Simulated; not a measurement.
{"formula": "Ag4PdF7", "space_group": "P1", "property": "effective masses", "method": {"name": "r²SCAN without spin–orbit coupling or phonons, as the bare bands' conductivity masses, averaged over each edge's carriers at 300 K", "program": "The DFT code and BoltzTraP2 26.3.1"}, "notes": ["A carrier's mass is the harmonic mean over directions.", "The distance to the next band is the least at one k-point, among the states within 0.1 eV of the edge.", "A density-of-states mass is that of one band with both spins which would hold as many carriers.", "The moments are held in their order, which a real crystal may have lost at 300 K. Another order, even of nearly the same energy, can halve or double a heavy mass.", "Coordinates of k are in the reciprocal axes of the conventional cell.", "The remaining notes are on the crystal's structure and ground state.", "r²SCAN can choose the wrong magnetic order, or give one to a crystal that really has none."], "caution": "Some of these results are doubtful; see the notes after them.", "structure": {"cell": {"a": 3.258, "b": 5.767, "c": 9.693, "alpha": 72.96, "beta": 81.81, "gamma": 83.55}, "sites": [["Ag", "1a", 0, 0, 0], ["Ag", "1a", 0.0721, 0.5686, 0.8119], ["Ag", "1a", 0.3186, 0.8503, 0.3872], ["Ag", "1a", 0.6452, 0.4347, 0.184], ["Pd", "1a", 0.6856, 0.211, 0.6048], ["F", "1a", 0.1483, 0.4775, 0.5658], ["F", "1a", 0.2242, 0.9471, 0.6417], ["F", "1a", 0.3614, 0.1584, 0.1388], ["F", "1a", 0.5274, 0.678, 0.9733], ["F", "1a", 0.5933, 0.2394, 0.8202], ["F", "1a", 0.7556, 0.1856, 0.3901], ["F", "1a", 0.9366, 0.6956, 0.2447]], "relaxed_in": "r²SCAN", "starting_structure": "a calculated one from the Alexandria database"}, "values": {"electron_mass_mₑ": 4.1, "electron_masses_by_direction_mₑ": {"at 11° from [110]": 2.4, "at 12° from the normal to the ab plane": 3.9, "at 24° from [1−10]": 18}, "electron_density_of_states_mass_mₑ": 3.6, "effective_density_of_conduction_states_at_300_K_per_cm3": 1.7e+20, "conduction_bottom_at": "near k = (−0.1, 0.18, 0.16)", "distance_to_the_next_conduction_band_of_its_spin_eV": 0.97, "distance_to_the_conduction_bottom_of_the_other_spin_eV": 0.99, "hole_mass_mₑ": 10, "hole_masses_by_direction_mₑ": {"at 8° from a": 6.5, "at 18° from c": 10, "at 11° from the normal to the ac plane": 25}, "hole_density_of_states_mass_mₑ": 7.5, "effective_density_of_valence_states_at_300_K_per_cm3": 5.2e+20, "valence_top_at": "zone-boundary point k = (0.5, 0, 0)", "distance_to_the_next_valence_band_of_its_spin_eV": 0.14, "distance_to_the_valence_top_of_the_other_spin_eV": 0.03}, "ground_state": {"method": "r²SCAN", "program": "dft", "energy_above_hull_meV_per_atom": 33, "magnetic_order": "ferrimagnetic", "kind_of_order_is_decided_in_this_method": false}, "notes_on_the_results": {"notes": ["HSE06 puts the valence top at zone-boundary point k = (0.5, 0.5, 0.5), so the holes' masses may differ from these.", "The gap of these bands, 0.42 eV, is well under HSE06's, 1.39, so their edges may be other states than the real ones, or have other shapes.", "The remaining notes are on the crystal's structure and ground state.", "The crystal's relaxation began in space group Cm with 12 atoms in the primitive cell, and didn't keep that symmetry.", "The magnetic order is undecided, since the lowest states are too close to rank with confidence.", "The gap depends on the order: in r²SCAN and on the same k-points, another state, with opposed spins and no net moment, has a gap that is 0.12 eV wider.", "Without a U, the gap in r²SCAN of a compound with moments on an open d shell can be several times too narrow."], "on_the_method": {"known_error": "We have no test on magnets or on bands as narrow as its electrons' and holes', whose masses depend strongly on the functional, and whose real carriers often hop as small polarons."}}, "run_times": {"this_property": ["r²SCAN single point with band energies, 5 runs (12 atoms, 240 k-points, spin-polarised): from 39 s (bands at 1 k-point) to 78 s (bands at 320 k-points) on 16 vCPUs (AMD EPYC), summing to 4.7 min.", "BoltzTraP2, band interpolation and Boltzmann transport (12 atoms, 10 bands, 426 irreducible k-points): 7 s on 4 vCPUs (AMD EPYC).", "Together these used 76 vCPU-minutes."]}}